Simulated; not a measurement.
{"formula": "LaRhPd", "space_group": "Imma", "property": "surface energy and work function", "of": {"face": "(0 0 1)", "termination": "half a plane of Rh, with La at 0.99 Å beneath it as cut"}, "method": {"name": "r²SCAN on a slab", "program": "dft", "known_error": "In our r²SCAN tests, work functions were 0.2 eV too low on average and up to 0.7 (37 faces of 16 crystals), and five elements' mean surface energies within 21% of measurement; compounds' are untested."}, "notes": ["The surface stress is rough: in our test on one face of a metal, it went from 0.8 to 1.9 N/m with the mesh and the thickness.", "The cut leaves half of one plane on each side, and a face that ends in a whole plane can have very different values.", "The cut breaks 20.2 La–Rh (3.19 to 3.20 Å), 13.4 La–Pd (3.22 Å), 13.4 Rh–Pd (2.73 Å) and 6.7 La–La (3.38 Å) bonds per nm², for the two new faces together.", "The slab is bare and stoichiometric. A learned potential (PET-OMat) chose its cut and starting positions, from which r²SCAN relaxed it. A reconstruction may have been missed, and no other thickness was tried."], "structure": {"cell": {"a": 5.411, "b": 5.498, "c": 7.743}, "sites": [["La", "4e", 0, 0.25, 0.6274], ["Rh", "4a", 0, 0, 0], ["Pd", "4c", 0.25, 0.25, 0.25]], "relaxed_in": "r²SCAN", "starting_structure": "a calculated one from the Alexandria database", "slab": {"atoms": 48, "thickness_A": 15.5, "surface_cell": {"a": 5.5, "b": 10.82, "gamma": 90.0}}}, "values": {"surface_energy_J_per_m2": 1.36, "work_function_eV": 3.1, "tensile_surface_stress_averaged_over_directions_N_per_m": 2.1, "outer_atoms_move_out_from_slab_middle_A": {"Rh": -0.24}}, "ground_state": {"method": "r²SCAN", "program": "dft", "energy_above_hull_meV_per_atom": 36, "magnetic_order": "none"}, "notes_on_the_results": {"notes": ["Another cut of this face gives 1.32 J/m², as the mean of its two sides.", "Another cut of this face gives 1.25 J/m², as the mean of its two sides."]}, "run_times": {"this_property": ["The learned potential PET-OMat, first guess at the structure, which DFT may not use (6 atoms): 5 s on 4 vCPUs (AMD EPYC).", "The learned potential PET-OMat, screening and relaxations of candidate slabs, 4 runs (at most 112 atoms): from 72 s (1 face) to 4.4 min (12 faces) on 16 vCPUs, summing to 8.6 min.", "r²SCAN relaxation in a fixed cell, 7 runs (cell with vacuum): from 36 s (18 atoms, 49 k-points, 6 steps) to 3.0 min (48 atoms, 28 k-points, 12 steps) on 16 vCPUs, summing to 9.6 min.", "r²SCAN single point, 11 runs: from 35 s (24 atoms, 100 k-points, cell with vacuum) to 3.2 min (12 atoms, 900 k-points) on 16 vCPUs, summing to 13 min.", "r²SCAN single point, 3 runs (6 atoms): from 26 s (1,500 k-points) to 53 s (1,700 k-points) on 4 vCPUs (AMD EPYC), summing to 2.1 min.", "Together these used 8.5 vCPU-hours.", "These runs were for 7 cuts of its faces together."]}}